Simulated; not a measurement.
{"formula": "Sc4Cu2AuAl", "space_group": "R-3m", "property": "Bader charges", "method": {"name": "r²SCAN, with Bader's analysis of the density", "program": "our DFT code", "known_error": "In our tests on over 100 crystals, our DFT code's and VASP's mean charges of an element differed by 0.01 e in the median, and by about 0.3 e at most, in perchlorates, where our DFT code's match a calculation with all the electrons."}, "notes": ["Sites are numbered by element in the order of the structure's list, and are given only where an element's atoms differ by 0.05 e or more.", "A Bader charge is not an oxidation state: in a salt it's usually smaller, and in an alloy it also counts how the atoms share the space.", "Our own script averages the atoms' charges, and gives any maximum of the density on a bond between two like atoms of a non-metal or metalloid to those atoms.", "Electrons between the atoms, as in an electride, count as an atom's unless the density has a maximum there.", "The values leave out spin–orbit coupling."], "values": {"mean_charges_e": {"Sc": 1.5, "Cu": -1.32, "Au": -2.21, "Al": -1.17}, "charges_of_unlike_sites_e": {"Sc1": 1.47, "Sc2": 1.54}, "mean_basin_volumes_Å3": {"Sc": 11.7, "Cu": 22.2, "Au": 31.0, "Al": 24.3}}, "structure": {"cell": {"a": 4.677, "c": 23.181}, "sites": [["Sc", "6c", 0, 0, 0.1224], ["Sc", "6c", 0, 0, 0.374], ["Cu", "6c", 0, 0, 0.2398], ["Au", "3a", 0, 0, 0], ["Al", "3b", 0, 0, 0.5]], "relaxed_in": "r²SCAN", "starting_structure": "a calculated one from the Alexandria database"}, "ground_state": {"method": "r²SCAN", "program": "our DFT code", "energy_above_hull_meV_per_atom": 43, "magnetic_order": "none"}, "run_times": {"this_property": ["Our DFT code, r²SCAN single point with Bader charges (8 atoms, 784 k-points): 25 s on 4 vCPUs (AMD EPYC)."]}}